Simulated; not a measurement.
{"material": "amorphous Si₅₄Al₄₆ oxynitride with 45% N", "family": "silicate glasses and oxynitrides", "design": {"base": "Si", "second": "Al", "second_percent": 46, "third": null, "third_percent": 0, "fourth": null, "fourth_percent": 0, "nitrogen": 45}, "nominal_atomic_percent": {"Al": 18.81, "N": 26.59, "O": 32.5, "Si": 22.09}, "method": "One cell of this glass, which learned potentials quenched from the melt and DFT then relaxed. One cell's values scatter about the glass's. Springs kept the hot anions from pairing. So fast a quench leaves more disorder than a real glass has, and the composition may really crystallise or unmix. VASP then calculated the cells in r²SCAN+rVV10 at one k-point, without spin. A cell counts as relaxed if no force is over 0.15 eV/Å. A learned potential proposes how the ions follow a strain or a field, and directions in which it slides are pinned. That can leave one cell's modulus a fifth too high. The moduli are Voigt's averages, an upper bound. Neighbours are counted within 1.32 times the cation's usual distance to its three nearest anions, and their means are over the cations. The mean bond length averages each kind of bond's median. The formation energy is from the elements' crystals and molecules, whose runs had their own cutoff and k-meshes, with no correction. The electrons' responses are plain r²SCAN's. The spectrum is of independent electrons on a finer mesh, with the empty bands raised by HSE06's shift. Tauc's line is fitted where α is 30,000 to 200,000 per cm, and no gap is given where it ends well below the cells' lowest transitions. The index is at 633 nm, from ε∞ in a finite field, with that spectrum's dispersion.", "check_against_measurements": {"summary": "Against measurements on dense films and bulk glasses of oxides and oxynitrides, this method's mean error, and its root-mean-square error in a change, were: density 1% low and 5% (45 cases); Young's modulus 18% low and 21% (29 cases); index 1% high and 3% (34 cases); dielectric constant κ 3% low and 37% (76 cases); Tauc gap 13% low and 23% (31 cases, and 1 with no value). Over amorphous materials of all sorts, they were 1% high and 2% for 50 bond lengths, and 1% high and 13% for 53 coordination numbers. No formation energy or thermal conductivity was compared.", "properties": {"density": {"bar": "met", "least_change_taken_as_resolved": "12%"}, "Young's modulus": {"bar": "missed, with an error in a change of 21% (23% among films), against a bar of 11% and 64% for predicting no change", "least_change_taken_as_resolved": "26%"}, "refractive index": {"bar": "missed, with an error in a change of 4.1% among films, against a bar of 3.5% and 19% for predicting no change", "least_change_taken_as_resolved": "7%"}, "dielectric constant κ": {"bar": "missed, with an error in a change of 37% (45% among films), against a bar of 15% and 90% for predicting no change", "least_change_taken_as_resolved": "45%"}, "Tauc gap": {"bar": "missed, with an error in a change of 23%, against a bar of 9% and 39% for predicting no change", "least_change_taken_as_resolved": "26%"}, "mean bond length": {"bar": "missed, with an error in a change of 2.7% among films, against a bar of 2% and 22% for predicting no change", "least_change_taken_as_resolved": "4%"}, "mean coordination number": {"bar": "missed, with an error in a change of 13% (15% among films), against a bar of 10% and 69% for predicting no change", "least_change_taken_as_resolved": "17%"}}}, "atoms_in_the_cell": {"Al": 19, "N": 25, "O": 33, "Si": 21}, "density_g_per_cm3": 2.884, "youngs_modulus_gpa": 168.209, "mean_coordination": 4.075, "mean_bond_length_angstrom": 1.75, "formation_energy_ev_per_atom": -2.223, "bulk_modulus_gpa": 110.839, "shear_modulus_gpa": 67.442, "failures": [], "structure_from_the_learned_potential": {"cubic_cell_side_angstrom": 10.451, "positions_angstrom": {"Al": [[1.606, 9.203, 7.753], [8.669, 5.912, 9.163], [10.121, 7.086, 5.54], [5.356, 8.686, 6.445], [6.17, 6.015, 8.943], [9.03, 0.447, 0.319], [7.204, 3.661, 7.223], [3.713, 0.511, 2.569], [9.352, 2.919, 9.61], [0.975, 1.645, 1.31], [6.49, 8.983, 9.197], [4.853, 8.087, 1.418], [5.996, 10.423, 1.113], [8.74, 0.371, 2.957], [4.534, 1.054, 5.431], [3.742, 7.609, 9.081], [6.844, 2.975, 3.964], [4.236, 0.119, 8.559], [1.413, 7.065, 3.467]], "N": [[3.717, 4.074, 1.08], [6.795, 7.524, 6.002], [6.193, 3.106, 10.441], [7.511, 7.223, 8.577], [4.792, 8.829, 8.257], [8.839, 4.143, 8.235], [5.192, 2.507, 4.597], [5.574, 5.173, 4.627], [2.367, 10.34, 9.098], [4.531, 6.076, 9.588], [0.362, 0.005, 4.799], [6.558, 2.034, 7.689], [2.121, 7.389, 8.053], [2.397, 0.472, 1.363], [2.442, 9.125, 6.142], [8.638, 0.908, 6.203], [6.421, 4.142, 2.284], [9.517, 8.496, 6.496], [7.417, 9.663, 7.803], [4.271, 7.038, 6.135], [5.798, 10.356, 5.83], [8.381, 1.995, 3.698], [0.268, 1.733, 9.962], [5.579, 0.482, 9.802], [10.224, 6.741, 9.47]], "O": [[3.738, 3.529, 8.858], [8.18, 1.56, 9.639], [4.852, 9.643, 2.287], [5.03, 6.642, 2.316], [10.053, 0.638, 1.787], [10.054, 7.126, 3.761], [3.513, 3.848, 6.247], [7.616, 0.435, 1.487], [7.707, 3.46, 5.555], [9.257, 7.437, 1.379], [1.005, 8.669, 0.427], [8.901, 3.699, 0.675], [3.167, 4.105, 3.707], [2.094, 8.664, 3.479], [0.348, 0.047, 7.642], [7.542, 6.513, 3.125], [9.15, 9.333, 10.024], [3.467, 8.449, 0.272], [6.136, 5.114, 7.31], [1.687, 2.358, 7.759], [7.301, 5.474, 10.306], [8.397, 9.121, 3.326], [3.171, 0.495, 4.29], [1.345, 3.174, 2.029], [1.857, 5.835, 2.367], [0.887, 4.987, 7.62], [10.192, 3.172, 5.901], [2.033, 5.318, 9.891], [6.241, 8.63, 0.474], [9.333, 5.699, 6.145], [3.898, 1.378, 7.189], [4.963, 1.668, 1.948], [1.491, 6.73, 5.335]], "Si": [[3.56, 4.753, 9.953], [7.054, 0.539, 6.825], [8.931, 2.304, 5.254], [1.143, 1.135, 8.679], [7.914, 8.161, 7.155], [9.875, 10.178, 6.147], [7.364, 4.105, 0.767], [5.749, 6.209, 5.995], [2.428, 4.323, 2.277], [9.97, 4.443, 6.908], [6.545, 1.792, 9.366], [3.209, 2.863, 7.492], [2.284, 9.651, 0.315], [2.684, 7.43, 6.295], [1.163, 6.11, 8.778], [6.108, 5.742, 3.077], [5.125, 3.164, 1.343], [9.991, 8.068, 0.084], [4.326, 3.908, 4.798], [1.895, 9.816, 4.649], [8.712, 7.633, 2.886]]}}, "structure_relaxed_by_dft": {"cubic_cell_side_angstrom": 10.448, "positions_angstrom": {"Al": [[1.612, 9.197, 7.752], [8.666, 5.913, 9.16], [10.121, 7.088, 5.531], [5.342, 8.671, 6.438], [6.168, 6.02, 8.939], [9.034, 0.451, 0.3], [7.196, 3.661, 7.217], [3.712, 0.518, 2.572], [9.353, 2.923, 9.611], [0.967, 1.642, 1.326], [6.483, 8.97, 9.192], [4.852, 8.082, 1.422], [5.982, 10.421, 1.105], [8.705, 0.381, 2.927], [4.529, 1.053, 5.43], [3.74, 7.609, 9.089], [6.838, 2.983, 3.966], [4.239, 0.104, 8.545], [1.414, 7.069, 3.461]], "N": [[3.711, 4.069, 1.084], [6.794, 7.526, 6.016], [6.192, 3.107, 10.44], [7.515, 7.23, 8.585], [4.797, 8.811, 8.25], [8.841, 4.149, 8.229], [5.188, 2.505, 4.593], [5.583, 5.165, 4.629], [2.367, 10.332, 9.105], [4.525, 6.071, 9.584], [0.384, 0.033, 4.814], [6.548, 2.036, 7.684], [2.126, 7.382, 8.052], [2.391, 0.476, 1.37], [2.451, 9.119, 6.145], [8.634, 0.906, 6.198], [6.422, 4.144, 2.288], [9.518, 8.499, 6.493], [7.426, 9.669, 7.815], [4.273, 7.036, 6.114], [5.789, 10.345, 5.84], [8.366, 1.997, 3.687], [0.264, 1.727, 9.966], [5.569, 0.479, 9.794], [10.225, 6.735, 9.469]], "O": [[3.749, 3.511, 8.866], [8.173, 1.572, 9.634], [4.845, 9.641, 2.281], [5.031, 6.639, 2.323], [10.038, 0.638, 1.78], [10.056, 7.147, 3.753], [3.506, 3.847, 6.25], [7.608, 0.424, 1.457], [7.703, 3.454, 5.557], [9.234, 7.444, 1.37], [1.018, 8.648, 0.451], [8.903, 3.699, 0.68], [3.165, 4.12, 3.71], [2.098, 8.664, 3.483], [0.354, 0.046, 7.643], [7.549, 6.512, 3.136], [9.177, 9.338, 10.005], [3.471, 8.449, 0.277], [6.133, 5.116, 7.314], [1.687, 2.353, 7.761], [7.3, 5.467, 10.296], [8.384, 9.131, 3.331], [3.177, 0.494, 4.293], [1.332, 3.175, 2.038], [1.851, 5.842, 2.356], [0.89, 4.989, 7.605], [10.191, 3.165, 5.895], [2.021, 5.286, 9.883], [6.232, 8.624, 0.468], [9.334, 5.696, 6.124], [3.897, 1.371, 7.186], [4.968, 1.663, 1.942], [1.492, 6.732, 5.324]], "Si": [[3.559, 4.745, 9.953], [7.051, 0.537, 6.827], [8.931, 2.296, 5.237], [1.144, 1.129, 8.684], [7.919, 8.168, 7.16], [9.877, 10.181, 6.143], [7.362, 4.104, 0.771], [5.752, 6.208, 5.992], [2.422, 4.326, 2.276], [9.969, 4.442, 6.894], [6.532, 1.791, 9.359], [3.211, 2.859, 7.495], [2.284, 9.648, 0.327], [2.686, 7.424, 6.287], [1.165, 6.103, 8.775], [6.113, 5.74, 3.085], [5.123, 3.164, 1.345], [9.996, 8.065, 0.083], [4.322, 3.907, 4.798], [1.904, 9.818, 4.655], [8.709, 7.642, 2.885]]}}, "run_times": ["melt and quench on the learned potential PET-MAD-S 1.6 (with VASP's single points, to correct its pressure), 6 runs (98 to 100 atoms): 5,853 to 6,246 s each on 4 vCPUs (AMD EPYC).", "r²SCAN+rVV10 relaxation in VASP, 6 runs (98 to 100 atoms): 224 to 401 s each on 16 vCPUs (AMD EPYC, Intel Xeon).", "r²SCAN response to a field in VASP, 4 runs (98 to 100 atoms): 450 to 994 s each on 16 vCPUs (AMD EPYC, Intel Xeon).", "r²SCAN+rVV10 force constants in VASP, 4 runs (98 to 100 atoms): 346 to 1,353 s each on 16 vCPUs (AMD EPYC).", "r²SCAN+rVV10 elastic constants in VASP, 6 runs (98 to 100 atoms): 608 to 893 s each on 16 vCPUs (AMD EPYC, Intel Xeon).", "HSE06 levels in VASP, 4 runs (98 to 100 atoms): 66 to 132 s each on 16 vCPUs (AMD EPYC, Intel Xeon).", "r²SCAN optical spectrum in VASP, 4 runs (98 to 100 atoms): 368 to 443 s each on 16 vCPUs (AMD EPYC, Intel Xeon)."]}